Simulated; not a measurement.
{"material": "monolayer GaTe on NiAl(110)", "family": "contacts to monolayer semiconductors", "design": {"channel": "GaTe", "contact": "NiAl", "face": null}, "system": "monolayer GaTe on NiAl(110)", "channel": "GaTe", "contact": "NiAl", "contact_structure": "B2", "contact_face": "(110)", "method": "One unstrained sheet on a slab of the contact, relaxed in r²SCAN+rVV10 by our DFT code, with 0.1 eV of Gaussian smearing, from a structure that the learned potential PET-MAD had chosen and relaxed. The free sheet's HSE06 band edges, with spin–orbit shifts from r²SCAN in VASP, are placed by the electrostatic potential at the sheet's innermost atoms. The values are the cells' weighted mean.", "check_against_measurements": {"summary": "Against published spectra of 18 monolayers on clean conductors (such as those of Bruix et al.), hole barriers were 0.20 eV off (root mean square, and 0.64 at worst), and the change from one channel to another 0.13 eV off, while three monolayer transistors' electron barriers (Xing et al. and Liu et al.) were 0.16 to 0.63 eV under the calculated ones. The change from one contact to another is much less sure: in those spectra it was 0.23 eV off, no better than predicting no change (0.20), and in devices, mostly of thicker flakes that were calculated as one sheet, it was 0.34 eV off against 0.42, a gain that rests on one laboratory's series, with only 5 of 14 large calculated changes measured at half their size or more. One more measured contact gave no result, as its relaxation didn't settle. A later comparison, with one spectrum each of MoSSe, WSSe, PtTe₂, phosphorene, arsenene and PbI₂ (such as that of Sakano et al.), was worse: their hole barriers were 0.38 eV off (0.73 for phosphorene), and a change of channel 0.41 eV, against 0.73 for predicting none. Beyond those, only the dichalcogenides of Mo and W, PtSe₂, InSe and GaSe were compared. The other properties, the metallic compounds and most of the other contacts weren't.", "properties": {"electron barrier": {"bar": "missed, with an error of 0.23 eV in a change of contact in spectra, against 0.20 for predicting no change, though it met the bar in devices and, over all the spectra, for a change of channel", "least_change_taken_as_resolved": "0.45 eV"}, "hole barrier": {"bar": "missed, with an error of 0.23 eV in a change of contact in spectra, against 0.20 for predicting no change, though it met the bar in devices and, over all the spectra, for a change of channel", "least_change_taken_as_resolved": "0.45 eV"}}, "failed": {"a barrier's change between two contacts, against spectra": "an error in a change of 0.23 eV, against a bar of 0.40 and 0.20 for predicting no change, though it beat that against devices"}}, "limits": "This is an ideal, clean and static contact to an undoped sheet, unlike a metal that is evaporated straight onto one. The free sheet's edges are moved rigidly, which leaves out the contact's screening of the gap and the mixing of their states. Barriers read from transistors can be far lower. Only pure Fe, Co and Ni have spin, and no charge density wave is looked for, though a contact's free top layer can relax into one. The sheet can shift one thin slab's work function by up to about 0.3 eV.", "caution": "Some of these results are doubtful; see the notes after them.", "definitions": "The electron barrier is the sheet's conduction edge less the Fermi level, and the hole barrier the Fermi level less its valence edge. The spacing is between the two facing planes of atoms. The work of separation parts the two without letting either relax.", "free_sheet": {"structure": "GaSe type", "lattice_A": [4.064, 4.064], "ionisation_energy_eV": 5.626, "electron_affinity_eV": 3.504}, "values": {"electron_barrier_eV": 0.473, "hole_barrier_eV": 1.65, "work_function_of_slab_underside_eV": 4.88, "vacuum_level_change_on_adding_sheet_eV": -0.882, "rigid_work_of_separation_J_per_m2": 0.518, "spacing_between_outer_planes_A": 2.729}, "cells": [{"contact_thickness": "5 planes", "contact_strains": [0.0058, -0.0145], "area_A2": 57.21, "weight": 0.5, "values": {"electron_barrier_eV": 0.459, "hole_barrier_eV": 1.663, "work_function_of_slab_underside_eV": 4.864, "vacuum_level_change_on_adding_sheet_eV": -0.88, "rigid_work_of_separation_J_per_m2": 0.515, "spacing_between_outer_planes_A": 2.732}, "largest_force_eV_per_A": 0.023, "structure_from_learned_potential": {"cell_A": [[4.064, 0.0, 0.0], [-0.0, 14.078, 0.0], [0.0, 0.0, 30.168]], "symbols": ["Ga", "Ga", "Te", "Te", "Ga", "Ga", "Te", "Te", "Ga", "Ga", "Te", "Te", "Ga", "Ga", "Te", "Te", "Al", "Al", "Al", "Al", "Al", "Ni", "Ni", "Ni", "Ni", "Ni", "Al", "Al", "Al", "Al", "Al", "Ni", "Ni", "Ni", "Ni", "Ni", "Al", "Al", "Al", "Al", "Al", "Ni", "Ni", "Ni", "Ni", "Ni", "Al", "Al", "Al", "Al", "Al", "Ni", "Ni", "Ni", "Ni", "Ni", "Al", "Al", "Al", "Al", "Al", "Ni", "Ni", "Ni", "Ni", "Ni"], "positions_A": [[4.071, 13.174, 21.857], [4.071, 13.16, 19.409], [4.072, 15.531, 23.131], [4.069, 15.555, 18.243], [6.104, 16.74, 21.9], [6.099, 16.745, 19.482], [6.095, 19.089, 23.147], [6.103, 18.967, 17.942], [4.062, 20.176, 21.784], [4.069, 20.122, 19.327], [4.07, 22.57, 22.996], [4.067, 22.566, 18.232], [6.103, 23.82, 21.805], [6.097, 23.848, 19.378], [6.103, 26.104, 23.168], [6.104, 26.164, 17.971], [0.003, 0.007, 15.21], [0.003, 2.811, 15.225], [0.003, 5.656, 15.178], [0.002, 8.444, 15.29], [0.002, 11.236, 15.189], [2.035, 1.403, 15.125], [2.035, 4.237, 15.303], [2.034, 7.048, 15.126], [2.033, 9.845, 15.103], [2.035, 12.655, 15.322], [2.032, 0.0, 13.2], [2.032, 2.816, 13.2], [2.032, 5.631, 13.2], [2.032, 8.446, 13.2], [2.032, 11.262, 13.2], [0.0, 1.408, 13.142], [0.0, 4.223, 13.142], [0.0, 7.039, 13.142], [0.0, 9.854, 13.142], [0.0, 12.67, 13.142], [0.0, 0.0, 11.134], [0.0, 2.816, 11.134], [0.0, 5.631, 11.134], [0.0, 8.446, 11.134], [0.0, 11.262, 11.134], [2.032, 1.408, 11.142], [2.032, 4.223, 11.142], [2.032, 7.039, 11.142], [2.032, 9.854, 11.142], [2.032, 12.67, 11.142], [2.032, 0.0, 9.088], [2.032, 2.816, 9.088], [2.032, 5.631, 9.088], [2.032, 8.446, 9.088], [2.032, 11.262, 9.088], [0.0, 1.408, 9.134], [0.0, 4.223, 9.134], [0.0, 7.039, 9.134], [0.0, 9.854, 9.134], [0.0, 12.67, 9.134], [0.0, 0.0, 7.0], [0.0, 2.816, 7.0], [0.0, 5.631, 7.0], [0.0, 8.446, 7.0], [0.0, 11.262, 7.0], [2.032, 1.408, 7.144], [2.032, 4.223, 7.144], [2.032, 7.039, 7.144], [2.032, 9.854, 7.144], [2.032, 12.67, 7.144]]}, "structure_after_dft": {"cell_A": [[4.064, 0.0, 0.0], [-0.0, 14.078, 0.0], [0.0, 0.0, 30.168]], "symbols": ["Ga", "Ga", "Te", "Te", "Ga", "Ga", "Te", "Te", "Ga", "Ga", "Te", "Te", "Ga", "Ga", "Te", "Te", "Al", "Al", "Al", "Al", "Al", "Ni", "Ni", "Ni", "Ni", "Ni", "Al", "Al", "Al", "Al", "Al", "Ni", "Ni", "Ni", "Ni", "Ni", "Al", "Al", "Al", "Al", "Al", "Ni", "Ni", "Ni", "Ni", "Ni", "Al", "Al", "Al", "Al", "Al", "Ni", "Ni", "Ni", "Ni", "Ni", "Al", "Al", "Al", "Al", "Al", "Ni", "Ni", "Ni", "Ni", "Ni"], "positions_A": [[4.067, 13.206, 21.756], [4.067, 13.202, 19.297], [4.067, 15.546, 23.03], [4.068, 15.553, 18.007], [6.099, 16.704, 21.76], [6.1, 16.712, 19.319], [6.099, 19.075, 22.973], [6.099, 18.968, 17.82], [4.067, 20.186, 21.656], [4.067, 20.11, 19.201], [4.067, 22.568, 22.877], [4.068, 22.574, 18.14], [6.099, 23.829, 21.706], [6.099, 23.864, 19.272], [6.099, 26.12, 23.04], [6.099, 26.187, 17.878], [0.0, -0.007, 15.224], [-0.0, 2.824, 15.233], [0.0, 5.661, 15.179], [0.0, 8.447, 15.294], [0.0, 11.232, 15.196], [2.032, 1.4, 15.162], [2.032, 4.265, 15.352], [2.032, 7.054, 15.148], [2.032, 9.841, 15.133], [2.032, 12.63, 15.374], [2.032, 0.0, 13.227], [2.032, 2.816, 13.227], [2.032, 5.631, 13.227], [2.032, 8.446, 13.227], [2.032, 11.262, 13.227], [0.0, 1.408, 13.19], [0.0, 4.223, 13.19], [0.0, 7.039, 13.19], [0.0, 9.854, 13.19], [0.0, 12.67, 13.19], [0.0, 0.0, 11.18], [0.0, 2.816, 11.18], [0.0, 5.631, 11.18], [0.0, 8.446, 11.18], [0.0, 11.262, 11.18], [2.032, 1.408, 11.181], [2.032, 4.223, 11.181], [2.032, 7.039, 11.181], [2.032, 9.854, 11.181], [2.032, 12.67, 11.181], [2.032, 0.0, 9.15], [2.032, 2.816, 9.15], [2.032, 5.631, 9.15], [2.032, 8.446, 9.15], [2.032, 11.262, 9.15], [0.0, 1.408, 9.169], [0.0, 4.223, 9.169], [0.0, 7.039, 9.169], [0.0, 9.854, 9.169], [0.0, 12.67, 9.169], [0.0, 0.0, 7.038], [0.0, 2.816, 7.038], [0.0, 5.631, 7.038], [0.0, 8.446, 7.038], [0.0, 11.262, 7.038], [2.032, 1.408, 7.227], [2.032, 4.223, 7.227], [2.032, 7.039, 7.227], [2.032, 9.854, 7.227], [2.032, 12.67, 7.227]]}}, {"contact_thickness": "6 planes", "contact_strains": [0.0058, -0.0145], "area_A2": 57.21, "weight": 0.5, "values": {"electron_barrier_eV": 0.486, "hole_barrier_eV": 1.637, "work_function_of_slab_underside_eV": 4.895, "vacuum_level_change_on_adding_sheet_eV": -0.885, "rigid_work_of_separation_J_per_m2": 0.52, "spacing_between_outer_planes_A": 2.727}, "largest_force_eV_per_A": 0.011, "structure_from_learned_potential": {"cell_A": [[4.064, 0.0, 0.0], [-0.0, 14.078, 0.0], [0.0, 0.0, 32.204]], "symbols": ["Ga", "Ga", "Te", "Te", "Ga", "Ga", "Te", "Te", "Ga", "Ga", "Te", "Te", "Ga", "Ga", "Te", "Te", "Al", "Al", "Al", "Al", "Al", "Ni", "Ni", "Ni", "Ni", "Ni", "Al", "Al", "Al", "Al", "Al", "Ni", "Ni", "Ni", "Ni", "Ni", "Al", "Al", "Al", "Al", "Al", "Ni", "Ni", "Ni", "Ni", "Ni", "Al", "Al", "Al", "Al", "Al", "Ni", "Ni", "Ni", "Ni", "Ni", "Al", "Al", "Al", "Al", "Al", "Ni", "Ni", "Ni", "Ni", "Ni", "Al", "Al", "Al", "Al", "Al", "Ni", "Ni", "Ni", "Ni", "Ni"], "positions_A": [[-0.004, 0.478, 23.814], [0.003, 0.42, 21.358], [-0.007, 2.868, 25.032], [-0.005, 2.865, 20.265], [2.025, 4.116, 23.837], [2.024, 4.148, 21.411], [2.027, 6.399, 25.204], [2.031, 6.463, 20.006], [-0.005, 7.549, 23.897], [-0.002, 7.532, 21.449], [-0.007, 9.909, 25.166], [-0.008, 9.927, 20.278], [2.025, 11.116, 23.932], [2.022, 11.119, 21.514], [2.028, 13.467, 25.174], [2.036, 13.342, 19.975], [0.002, 0.024, 17.211], [0.002, 2.814, 17.323], [0.002, 5.605, 17.223], [0.003, 8.453, 17.244], [0.003, 11.257, 17.257], [2.034, 1.416, 17.16], [2.033, 4.214, 17.136], [2.035, 7.024, 17.355], [2.035, 9.85, 17.159], [2.034, 12.682, 17.332], [2.032, 0.0, 15.235], [2.032, 2.816, 15.235], [2.032, 5.631, 15.235], [2.032, 8.446, 15.235], [2.032, 11.262, 15.235], [0.0, 1.408, 15.176], [0.0, 4.223, 15.176], [0.0, 7.039, 15.176], [0.0, 9.854, 15.176], [0.0, 12.67, 15.176], [0.0, 0.0, 13.164], [0.0, 2.816, 13.164], [0.0, 5.631, 13.164], [0.0, 8.446, 13.164], [0.0, 11.262, 13.164], [2.032, 1.408, 13.186], [2.032, 4.223, 13.186], [2.032, 7.039, 13.186], [2.032, 9.854, 13.186], [2.032, 12.67, 13.186], [2.032, 0.0, 11.143], [2.032, 2.816, 11.143], [2.032, 5.631, 11.143], [2.032, 8.446, 11.143], [2.032, 11.262, 11.143], [0.0, 1.408, 11.124], [0.0, 4.223, 11.124], [0.0, 7.039, 11.124], [0.0, 9.854, 11.124], [0.0, 12.67, 11.124], [0.0, 0.0, 9.081], [0.0, 2.816, 9.081], [0.0, 5.631, 9.081], [0.0, 8.446, 9.081], [0.0, 11.262, 9.081], [2.032, 1.408, 9.136], [2.032, 4.223, 9.136], [2.032, 7.039, 9.136], [2.032, 9.854, 9.136], [2.032, 12.67, 9.136], [2.032, 0.0, 7.0], [2.032, 2.816, 7.0], [2.032, 5.631, 7.0], [2.032, 8.446, 7.0], [2.032, 11.262, 7.0], [0.0, 1.408, 7.139], [0.0, 4.223, 7.139], [0.0, 7.039, 7.139], [0.0, 9.854, 7.139], [0.0, 12.67, 7.139]]}, "structure_after_dft": {"cell_A": [[4.064, 0.0, 0.0], [-0.0, 14.078, 0.0], [0.0, 0.0, 32.204]], "symbols": ["Ga", "Ga", "Te", "Te", "Ga", "Ga", "Te", "Te", "Ga", "Ga", "Te", "Te", "Ga", "Ga", "Te", "Te", "Al", "Al", "Al", "Al", "Al", "Ni", "Ni", "Ni", "Ni", "Ni", "Al", "Al", "Al", "Al", "Al", "Ni", "Ni", "Ni", "Ni", "Ni", "Al", "Al", "Al", "Al", "Al", "Ni", "Ni", "Ni", "Ni", "Ni", "Al", "Al", "Al", "Al", "Al", "Ni", "Ni", "Ni", "Ni", "Ni", "Al", "Al", "Al", "Al", "Al", "Ni", "Ni", "Ni", "Ni", "Ni", "Al", "Al", "Al", "Al", "Al", "Ni", "Ni", "Ni", "Ni", "Ni"], "positions_A": [[-0.002, 0.479, 23.684], [-0.002, 0.408, 21.23], [-0.002, 2.86, 24.907], [-0.002, 2.869, 20.164], [2.03, 4.118, 23.733], [2.03, 4.161, 21.298], [2.03, 6.414, 25.061], [2.03, 6.486, 19.899], [-0.002, 7.577, 23.779], [-0.002, 7.577, 21.32], [-0.002, 9.916, 25.053], [-0.002, 9.93, 20.026], [2.03, 11.074, 23.782], [2.03, 11.094, 21.339], [2.03, 13.444, 24.998], [2.03, 13.349, 19.84], [-0.0, 0.034, 17.209], [-0.0, 2.816, 17.326], [-0.0, 5.597, 17.226], [-0.0, 8.443, 17.254], [-0.0, 11.267, 17.263], [2.032, 1.422, 17.174], [2.032, 4.212, 17.158], [2.032, 6.999, 17.389], [2.032, 9.846, 17.187], [2.032, 12.711, 17.366], [2.032, 0.0, 15.253], [2.032, 2.816, 15.253], [2.032, 5.631, 15.253], [2.032, 8.446, 15.253], [2.032, 11.262, 15.253], [0.0, 1.408, 15.223], [0.0, 4.223, 15.223], [0.0, 7.039, 15.223], [0.0, 9.854, 15.223], [0.0, 12.67, 15.223], [0.0, 0.0, 13.206], [0.0, 2.816, 13.206], [0.0, 5.631, 13.206], [0.0, 8.446, 13.206], [0.0, 11.262, 13.206], [2.032, 1.408, 13.22], [2.032, 4.223, 13.22], [2.032, 7.039, 13.22], [2.032, 9.854, 13.22], [2.032, 12.67, 13.22], [2.032, 0.0, 11.183], [2.032, 2.816, 11.183], [2.032, 5.631, 11.183], [2.032, 8.446, 11.183], [2.032, 11.262, 11.183], [0.0, 1.408, 11.174], [0.0, 4.223, 11.174], [0.0, 7.039, 11.174], [0.0, 9.854, 11.174], [0.0, 12.67, 11.174], [0.0, 0.0, 9.145], [0.0, 2.816, 9.145], [0.0, 5.631, 9.145], [0.0, 8.446, 9.145], [0.0, 11.262, 9.145], [2.032, 1.408, 9.162], [2.032, 4.223, 9.162], [2.032, 7.039, 9.162], [2.032, 9.854, 9.162], [2.032, 12.67, 9.162], [2.032, 0.0, 7.028], [2.032, 2.816, 7.028], [2.032, 5.631, 7.028], [2.032, 8.446, 7.028], [2.032, 11.262, 7.028], [0.0, 1.408, 7.221], [0.0, 4.223, 7.221], [0.0, 7.039, 7.221], [0.0, 9.854, 7.221], [0.0, 12.67, 7.221]]}}], "notes_on_the_results": {"notes": ["some of the sheet's atoms lie about a bond's length from the contact's, so mixed states may lie in its gap"]}, "run_times": ["starting structure from the learned potential PET-MAD, 2 runs (66 to 76 atoms): 42 to 44 s each on 16 vCPUs (AMD EPYC).", "r²SCAN+rVV10 relaxation in our DFT code, 2 runs (66 to 76 atoms): 867 to 1,945 s each on 16 vCPUs (Intel Xeon).", "r²SCAN+rVV10 single point in our DFT code (66 atoms): 218 s on 16 vCPUs (AMD EPYC).", "r²SCAN+rVV10 single points on the whole and its two parts in our DFT code, 2 runs (66 to 76 atoms): 266 to 306 s each on 16 vCPUs (AMD EPYC).", "r²SCAN+rVV10 single point in our DFT code (76 atoms): 138 s on 60 vCPUs (Intel Xeon)."]}